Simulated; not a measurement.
{"formula": "MgZrMoO6", "space_group": "P4_2nm", "property": "Bader charges", "method": {"name": "r²SCAN, with Bader's analysis of the density", "program": "our DFT code", "known_error": "In our tests on over 100 crystals, our DFT code's and VASP's mean charges of an element differed by 0.01 e in the median, and by about 0.3 e at most, in perchlorates, where our DFT code's match a calculation with all the electrons."}, "notes": ["Sites are numbered by element in the order of the structure's list, and are given only where an element's atoms differ by 0.05 e or more.", "A Bader charge is not an oxidation state: in a salt it's usually smaller, and in an alloy it also counts how the atoms share the space.", "Our own script averages the atoms' charges, and gives any maximum of the density on a bond between two like atoms of a non-metal or metalloid to those atoms.", "The remaining notes are on the crystal's structure and ground state.", "The gap in r²SCAN is typically 20 to 30% too narrow, by our tests."], "values": {"mean_charges_e": {"Mg": 1.77, "Zr": 2.7, "Mo": 2.94, "O": -1.24}, "charges_of_unlike_sites_e": {"O1": -1.21, "O2": -1.26, "O3": -1.24}, "mean_basin_volumes_Å3": {"Mg": 4.7, "Zr": 10.1, "Mo": 8.4, "O": 13.5}}, "structure": {"cell": {"a": 4.747, "c": 9.249}, "sites": [["Mg", "2a", 0, 0, 0], ["Zr", "2a", 0, 0, 0.332], ["Mo", "2a", 0, 0, 0.6672], ["O", "4c", 0.1907, 0.1907, 0.5159], ["O", "4c", 0.1907, 0.1907, 0.8224], ["O", "4c", 0.2125, 0.2125, 0.1694]], "relaxed_in": "r²SCAN", "starting_structure": "a calculated one from the Alexandria database"}, "ground_state": {"method": "r²SCAN", "program": "our DFT code", "energy_above_hull_meV_per_atom": 105, "magnetic_order": "none"}, "run_times": {"this_property": ["Our DFT code, r²SCAN single point with Bader charges (18 atoms, 192 k-points): 31 s on 4 vCPUs (AMD EPYC)."]}}